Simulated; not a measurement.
{"formula": "Fe(BF4)F", "space_group": "C2/c", "property": "altermagnetism and spin splitting", "method": {"name": "r²SCAN+U (U = 2.5 eV on Fe)", "program": "dft", "known_error": "Its classing of a given order agreed with a second analysis for all 137 antiferromagnets in our tests, and r²SCAN overstated the largest splitting by 40% in the one metal that we set against photoemission (Yang et al., arXiv:2405.12575)."}, "notes": ["These values belong to the calculated collinear order, which may well not be the real one, and another order would have others.", "A mean splitting is over a k-mesh with points where symmetry allows no splitting, which in our tests made it typically 5% too low, and can hide most of a small one.", "The remaining notes are on the crystal's structure and ground state.", "In our tests on five chlorides and bromides, the gap in r²SCAN with a U was up to 1.5 eV too narrow. We have tested no fluoride, whose gap may be several eV too narrow.", "r²SCAN+U can choose the wrong magnetic order, or give one to a crystal that really has none."], "caution": "Some of these results are doubtful; see the notes after them.", "structure": {"cell": {"a": 6.954, "b": 8.123, "c": 7.227, "beta": 116.09}, "sites": [["Fe", "4a", 0, 0, 0], ["B", "4e", 0, 0.3404, 0.25], ["F", "4e", 0, 0.9189, 0.25], ["F", "8f", 0.0868, 0.2407, 0.147], ["F", "8f", 0.1614, 0.4396, 0.3931]], "relaxed_in": "r²SCAN+U (U = 2.5 eV on Fe)", "starting_structure": "a calculated one from the Alexandria database"}, "values": {"is_altermagnet": true, "largest_spin_moment_within_a_sphere_μB": 3.38, "wave_type": "d", "mean_splitting_in_the_top_1_eV_of_filled_states_eV": 0.024, "mean_splitting_in_the_bottom_1_eV_of_empty_states_eV": 0.021, "largest_splitting_in_those_filled_states_eV": 0.062, "is_clearly_below_other_sorts_of_order": false, "best_other_order_less_best_altermagnet_meV_per_magnetic_atom": -0.2}, "ground_state": {"method": "r²SCAN+U", "program": "dft", "energy_above_hull_meV_per_atom": 5, "magnetic_order": "antiferromagnetic"}, "notes_on_the_results": {"notes": ["In the calculated order, spins are opposed in all of the Fe–Fe pairs at 3.61 Å. The real crystal's pattern can be another.", "It is an altermagnet, of d-wave type. No translation or inversion takes one spin's atoms to the other's, but a twofold rotation does. So the two spins' bands are split, with a sign that changes across two surfaces through Γ. Of the orders that were searched, the best that isn't an altermagnet lies within 0.5 meV per Fe of it, which is too close to rank. That compares the best order of each sort on the structure and k-points of the search's rougher runs, and so leaves out what each gains by relaxing. An order that alternates from cell to cell is no altermagnet. For each of the 5 distinct ways to double the cell, the one that is most like this order was also run, with no atom moved from this order's own relaxed structure. The lowest of those, which alternates across the (010) planes, lies within 0.5 meV per Fe of it, which is too close to rank. The energy that is given for the best other order counts the lowest of the doubled cells too.", "The splittings leave out spin–orbit coupling, and are between each band and the same band of the other spin at its k-point. The largest splitting found in the top 1 eV of the filled states is 0.062 eV, between −0.06 and 0.00 eV from the valence top, at the zone-boundary point k = (0.5, 0.5, 0). Bands are paired in order of energy, which understates a splitting where they cross. Here k is in the reciprocal axes of the conventional cell.", "The remaining notes are on the crystal's structure and ground state.", "The crystal lies 5 meV per atom above another structure of this formula, one from our own calculations in space group P4/n."]}, "run_times": {"this_property": ["r²SCAN+U single point, 6 runs (spin-polarised): from 14 s (14 atoms, 144 k-points) to 27 s (28 atoms, 72 k-points) on 16 vCPUs (AMD EPYC), summing to 2.1 min."]}}